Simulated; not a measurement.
{"step": "COOH* → COH* + O*", "face": "Ru(10-11)", "about": "Part of a network of reactions for the thermal atomic layer deposition of Ru on itself. The slab was cut from the crystal at rev-vdW-DF2's lattice (a = 2.711, c = 4.276 Å), and is 6.5 Å thick, with its lowest 50% of atoms held. In rev-vdW-DF2 its surface energy is 10% above that of the lowest face that was tried, (0001). In rev-vdW-DF2's tests of this slab with Cl, CO and an adatom, a finer k-mesh than the energies' moved an energy of adsorption by up to 0.02 eV (1.0%), a wider cell (where the site was the same) by 0.008 eV (0.4%), and more held layers by 0.09 eV (4.8%), where the percentages are of those energies' mean size.", "method": "Plane-wave PAW DFT in our DFT code. rev-vdW-DF2 made the structures and vibrations, from starts that learned potentials proposed, and r²SCAN+rVV10, optB88-vdW and RPBE are single points on those structures. optB88-vdW is close kin to rev-vdW-DF2, so their agreement shows little, and RPBE has no dispersion, so it binds large fragments too weakly. A star marks what is adsorbed. Each fragment is alone in its cell on a clean face, where a film that grows is crowded and rough. Energies are electronic, with no zero-point energy unless they say so. The slab is Ru56, with its lowest 28 atoms held, in a cell of 0.93 nm² by 22.5 Å, with a dipole correction. Its k-mesh is 2×2 shifted for structures and 3×3 for energies, which are extrapolated from a Gaussian smearing of 0.2 eV. Each energy had a search for lower electronic states. rev-vdW-DF2's also tested for a magnet, and the other methods have spin only where it found one. Wavenumbers are with the slab held still, so by the reduced mass the stretch of a bond to one of its atoms is too low, by up to about half where that atom is much the lighter. Reactants and products are each at their lowest found, and apart, from runs that aren't among those timed here. Atoms count as bonded within 1.22 times the sum of their covalent radii plus 0.1 Å, and hollows of different stacking aren't told apart.", "search": "The learned potential PET-MAD began 18 scans and 40 guesses with the bonds half made, and refined the lowest, which it also tried at 24 other places. Another learned potential climbed from 32 copies of the lowest tops. DFT tried 2 of the lowest paths, and a lower one may exist. Moves between sites and conformers are taken to be faster than the step. One calculator jumped between all these structures, which is the likely cause of any warning on its trajectory's energy.", "known_errors": ["Against 15 barriers of small molecules on Ru, Rh, Ir and NiAl, derived from measurements (three are those of functionals that match molecular beams, one of them RPBE), the mean absolute error was 0.41 eV (46% of the mean size) in rev-vdW-DF2, 0.50 (55%) in r²SCAN+rVV10, 0.35 (39%) in optB88-vdW and 0.16 (18%) in RPBE. On average rev-vdW-DF2 put the 7 from the gas 0.56 eV (77%) too low, the 5 splittings on the surface 0.29 eV (31%) too low and the 3 recombinations 0.28 eV (22%) too high. In rev-vdW-DF2, 29 differences between them of over 0.2 eV (0.87 on average) were 58% off, and 86% had the right sign. So rev-vdW-DF2 missed our pass mark (0.2 eV and 25%, with differences under 50% off and 85% right in sign). RPBE met it. Trends between faces are barely tested. No measured case had a halogen, a precursor or a large ligand, or was on Mo or a silicide.", "A random 162 steps were searched again on PET-MAD alone, about three times as hard and from another seed. In rev-vdW-DF2 its top was over 0.1 eV lower (about 14% of a typical barrier) in 24, and that much higher in 11. Only 10 of the lower ones were converged saddles that lead to the products, and those were at most 0.5 eV lower.", "As a test of the program alone, VASP made r²SCAN+rVV10 single points on the same structures for 1099 steps of smaller fragments without spin. Its barriers differed from our DFT code's by a mean 0.004 eV (0.6% of their mean size), and by at most 0.03."], "outcome": "The top is a saddle that was converged on DFT's forces, with a negative curvature along its mode. DFT relaxations from its two sides gave the structures before and after it. Those could stop at 0.05 eV/Å, so either may be a shelf and no true minimum.", "top_above_the_reactants_eV": {"rev-vdW-DF2": 0.69, "r²SCAN+rVV10": 0.75, "optB88-vdW": 0.69, "RPBE": 0.72, "range": "0.06 eV, 8% of their mean size (0.06 eV without RPBE)"}, "reaction_energy_eV": {"rev-vdW-DF2": -1.01, "r²SCAN+rVV10": -1.06, "optB88-vdW": -0.95, "RPBE": -0.98, "range": "0.11 eV, 11% of their mean size (0.11 eV without RPBE)", "signs": "agree"}, "rates": {"about": "By transition-state theory, at kT/h over the highest in free energy of the top and the two sides, with no tunnelling, diffusion or count of equivalent paths. Where two fragments meet, a constant is per site, and is to be multiplied by both coverages. The adsorbate's atoms vibrate harmonically on a rigid slab, with imaginary modes and those under 50 cm⁻¹ raised to that, which understates the entropy of what is loosely bound.", "°C": [200, 300, 400], "forward": {"rev-vdW-DF2_zero_point_change_to_the_top_eV": -0.06, "rev-vdW-DF2_prefactor_over_the_top_at_300_°C_per_s": "9.1e+12", "log10_rate_constant_per_s": {"rev-vdW-DF2": [6.2, 7.4, 8.3], "r²SCAN+rVV10": [5.6, 6.9, 7.9], "optB88-vdW": [6.3, 7.5, 8.3], "RPBE": [5.9, 7.1, 8.1], "range": [0.7, 0.6, 0.4], "range_without_RPBE": [0.7, 0.6, 0.4]}}, "backward": {"rev-vdW-DF2_zero_point_change_to_the_top_eV": 0.0, "rev-vdW-DF2_prefactor_over_the_top_at_300_°C_per_s": "4.2e+12", "log10_rate_constant_per_s": {"rev-vdW-DF2": [-5.5, -2.3, -0.1], "r²SCAN+rVV10": [-6.6, -3.2, -0.9], "optB88-vdW": [-4.8, -1.7, 0.4], "RPBE": [-5.5, -2.3, -0.1], "range": [1.8, 1.5, 1.3], "range_without_RPBE": [1.8, 1.5, 1.3]}}}, "in_rev-vdW-DF2": {"apart": {"COOH*": "O to 2 Ru; C to 2 Ru", "COH*": "C to 4 Ru", "O*": "O to 3 Ru"}, "along_the_path": {"before": {"eV_against_the_top_on_the_structures_mesh": -0.57, "parting_O1–C2_Å": 1.37, "bonded": "O to 2 Ru; C to 2 Ru"}, "top": {"eV_against_the_top_on_the_structures_mesh": 0.0, "parting_O1–C2_Å": 1.84, "bonded": "O to 2 Ru; C to 2 Ru"}, "after": {"eV_against_the_top_on_the_structures_mesh": -1.4, "parting_O1–C2_Å": 4.13, "bonded": "O to 3 Ru; C to 3 Ru"}}, "at_the_top": {"bonds_to_the_slab_Å": {"O1–Ru(s)": [1.98, 1.98], "C2–Ru(s)": [2.02, 2.04]}, "own_bonds_Å": {"C2–O3": 1.33, "O3–H4": 0.98}, "bader_charge_e": -0.89, "bader_charges_e": {"O1": -0.82, "C2": 0.45, "O3": -1.09, "H4": 0.58}, "work_function_eV": {"clean": 5.2, "with_it": 4.92}, "d_band_centre_of_the_bonded_atoms_when_clean_eV": -1.38, "largest_move_of_a_slab_atom_Å": 0.12, "wavenumbers_cm-1": "510i 146 160 233 298 383 389 443 570 1128 1259 3533", "structure_Å": "O1 0.00 0.00 1.36; C2 1.84 0.02 1.26; O3 2.16 0.08 2.55; H4 1.83 -0.72 3.01; Ru(s) -0.48 -1.43 0.08; Ru(s) -0.47 1.44 0.08; Ru(s) 2.18 1.35 -0.23; Ru(s) 2.16 -1.34 -0.22"}}, "run_times": ["a search for a fragment's poses with the learned potential PET-MAD (60 atoms): 838 s on 16 vCPUs (Intel Xeon).", "a search for a step's saddles with the learned potential PET-MAD (60 atoms): 994 s on 16 vCPUs (Intel Xeon).", "rev-vdW-DF2 search for a saddle and its ends in our DFT code, with the learned potential PET-MAD choosing the steps (60 atoms): 1,107 s on 16 vCPUs (Intel Xeon).", "rev-vdW-DF2 relaxation of a slab in our DFT code (56 atoms): 27 s on 16 vCPUs (AMD EPYC).", "rev-vdW-DF2 single point on a slab in our DFT code, with a search for lower electronic states, 3 runs (56 to 60 atoms): 19 to 243 s each on 16 vCPUs (AMD EPYC).", "r²SCAN+rVV10 single point on a slab in our DFT code, with a search for lower electronic states, 2 runs (56 to 60 atoms): 134 to 305 s each on 16 vCPUs (AMD EPYC, Intel Xeon).", "optB88-vdW single point on a slab in our DFT code, with a search for lower electronic states, 2 runs (56 to 60 atoms): 30 to 45 s each on 16 vCPUs (AMD EPYC).", "RPBE single point on a slab in our DFT code, with a search for lower electronic states, 2 runs (56 to 60 atoms): 40 to 65 s each on 16 vCPUs (AMD EPYC, Intel Xeon).", "searches for saddles and their ends with a learned potential, and not DFT (60 atoms): 14 s on one shared H100.", "rev-vdW-DF2 force constants of an adsorbate by finite differences in our DFT code (60 atoms): 247 s on 16 vCPUs (AMD EPYC)."]}